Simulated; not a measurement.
{"formula": "ZnNiFe4O8", "space_group": "R3m", "property": "surface energy and band edges", "of": {"face": "(0 0 0 1)", "terminations": ["half a plane of Ni, with Fe at 0.64 Å beneath it as cut", "half a plane of Ni, with Zn at 0.64 Å beneath it as cut"]}, "method": {"name": "r²SCAN+U (U = 2.4 eV on Ni and 2.5 eV on Fe) on a slab, with HSE06 for the band edges that are marked so", "program": "dft"}, "notes": ["The cut leaves half of one plane on each side, and a face that ends in a whole plane can have very different values.", "The cut breaks 9.8 Ni–O (2.05 to 2.08 Å), 3.3 Fe–O (1.92 Å) and 3.3 Zn–O (1.97 Å) bonds per nm², for the two new faces together.", "The slab's two sides differ, so its energy and stress are their means, and any pair of numbers is in the order of the terminations.", "With a U, the d or f electrons at a face may have several states, and no other was sought.", "The slab is bare and stoichiometric. A learned potential (PET-OMat) chose its cut and starting positions, from which r²SCAN+U relaxed it, with its middle held.", "The remaining notes are on the crystal's structure and ground state.", "In our tests on oxides, the gap in r²SCAN with a U missed measured ones by 0.5 eV on average, and was about as often too wide as too narrow.", "r²SCAN+U can choose the wrong magnetic order, or give one to a crystal that really has none."], "caution": "Some of these results are doubtful; see the notes after them.", "structure": {"cell": {"a": 5.959, "c": 14.468}, "sites": [["Zn", "3a", 0, 0, 0], ["Ni", "3a", 0, 0, 0.3774], ["Fe", "3a", 0, 0, 0.7553], ["Fe", "9b", 0.1647, 0.8353, 0.2118], ["O", "3a", 0, 0, 0.136], ["O", "3a", 0, 0, 0.6224], ["O", "9b", 0.1596, 0.8404, 0.4655], ["O", "9b", 0.1783, 0.8217, 0.9555]], "relaxed_in": "r²SCAN+U (U = 2.4 eV on Ni and 2.5 eV on Fe)", "starting_structure": "a calculated one from the Materials Project", "slab": {"atoms": 140, "thickness_A": 24.1, "surface_cell": {"a": 5.96, "b": 10.32, "gamma": 90.0}}}, "values": {"mean_surface_energy_J_per_m2": null, "ionisation_energy_eV": null, "electron_affinity_eV": null}, "ground_state": {"method": "r²SCAN+U", "program": "dft", "energy_above_hull_meV_per_atom": 8, "magnetic_order": "ferrimagnetic"}, "notes_on_the_results": {"notes": ["Those differ slightly, which adds to the error of any difference between the runs, and can by itself fail a check.", "The slab, or the cell that it's set against, may not have kept the crystal's state of spins and orbitals, since the slab has under a quarter of that cell's gap. So its figures are unreliable, and none is given as a value."], "on_the_method": {"known_error": "None applies, since it gives no value."}}, "run_times": {"this_property": ["The learned potential PET-OMat, first guess at the structure, which DFT may not use (14 atoms): 8 s on 4 vCPUs (AMD EPYC).", "The learned potential PET-OMat, screening and relaxations of candidate slabs, 3 runs (at most 96 atoms): from 1.8 min (1 face) to 5.3 min (13 faces) on 16 vCPUs (AMD EPYC), summing to 11 min.", "r²SCAN+U single point, 25 runs (spin-polarised): from 24 s (28 atoms, 40 k-points) to 21 min (84 atoms, 60 k-points, cell with vacuum) on 16 vCPUs (Intel Xeon), summing to 3.0 h.", "r²SCAN+U single point, 3 runs (14 atoms, spin-polarised): from 46 s (80 k-points) to 61 s (96 k-points) on 4 vCPUs (Intel Xeon), summing to 2.6 min.", "r²SCAN+U single point, 6 runs (140 atoms, spin-polarised, cell with vacuum): from 30 min to 71 min (both of those: 49 k-points) on 32 vCPUs (Intel Xeon), summing to 4.7 h.", "r²SCAN+U relaxation in a fixed cell, 5 runs (spin-polarised, cell with vacuum): from 96 s (84 atoms, 4 k-points, 5 steps) to 38 min (140 atoms, 9 k-points, 6 steps) on 16 vCPUs, summing to 69 min.", "r²SCAN+U relaxation in a fixed cell, 3 runs (140 atoms, spin-polarised, cell with vacuum): from 24 min (25 k-points, 3 steps) to 32 min (28 k-points, 8 steps) on 32 vCPUs (Intel Xeon), summing to 80 min.", "r²SCAN+U single point with band energies (140 atoms, 49 k-points, bands at 20 k-points, spin-polarised, cell with vacuum): 41 min on 32 vCPUs (Intel Xeon).", "r²SCAN+U single point with band energies (14 atoms, 4×4×4 k-mesh, bands at 1 k-point, spin-polarised): 20 s on 4 vCPUs (Intel Xeon).", "HSE06 single point with band energies (14 atoms, 4×4×4 k-mesh, bands at 2 k-points, spin-polarised): 89 s on 16 vCPUs (Intel Xeon).", "HSE06 single point (84 atoms, 9 k-points, spin-polarised, cell with vacuum): 39 min on 16 vCPUs (Intel Xeon).", "HSE06 single point, 2 runs (84 atoms, 8 k-points, spin-polarised, cell with vacuum): 16 to 17 min each on 32 vCPUs (Intel Xeon).", "r²SCAN+U relaxation in a fixed cell (84 atoms, 6 k-points, spin-polarised, cell with vacuum, 7 steps): 54 min on 16 vCPUs (Intel Xeon).", "Together these used 328 vCPU-hours.", "These runs were for 6 cuts of its faces together."]}}